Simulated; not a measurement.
{"formula": "Gd2RhAu", "space_group": "Amm2", "property": "Mössbauer parameters", "of": {"nucleus": "155Gd"}, "method": {"name": "r²SCAN", "program": "dft", "known_error": "In our tests its isomer shifts missed 17 measured ones by 0.02 mm/s on average, of a range of 0.7."}, "notes": ["The parameters are for atoms at rest. Velocities are for the γ ray of 86.5 keV. The coupling is eQVzz, for the ground level's tabulated quadrupole moment Q of +1270 mb (Stone, IAEA, INDC(NDS)-0833, 2021). A site's number counts its element's sites in the structure's order.", "The isomer shift is against a source in SmPd₃, from the density at the nucleus by a straight line that is fitted to the measured shifts of 17 sites. Thirteen of those sites are in closely related silicides, and none is in an oxide. In our tests on three metals, Vzz was 0.4 to 1.6 times the measured one.", "Spin–orbit coupling is left out, which can move the gradients at and beside Gd and Au. In our tests it moved some heavy elements' by next to nothing, and Bi's in Bi₂Se₃ by over half.", "The gradients are those of the magnetic state, whose order, uneven filling of the orbitals or slight distortion can give a site a gradient or an asymmetry that the structure's symmetry forbids.", "The remaining notes are on the crystal's structure and ground state.", "r²SCAN can choose the wrong magnetic order in a metal."], "structure": {"cell": {"a": 4.444, "b": 3.863, "c": 10.706}, "sites": [["Gd", "2a", 0, 0, 0], ["Gd", "2b", 0.5, 0, 0.282], ["Rh", "2a", 0, 0, 0.7378], ["Au", "2b", 0.5, 0, 0.5632]], "relaxed_in": "r²SCAN", "starting_structure": "a calculated one from the Open Quantum Materials Database"}, "values": {"sites": {"Gd1": {"isomer_shift_mm_per_s": 0.16, "quadrupole_coupling_mm_per_s": -1.06, "Vzz_1e21_V_per_m2": -2.42, "asymmetry": 0.29, "Vzz_axis": "along a"}, "Gd2": {"isomer_shift_mm_per_s": 0.14, "quadrupole_coupling_mm_per_s": 0.97, "Vzz_1e21_V_per_m2": 2.21, "asymmetry": 0.14, "Vzz_axis": "along c (towards a neighbouring Au)"}}, "mean_isomer_shift_mm_per_s": 0.15}, "ground_state": {"method": "r²SCAN", "program": "dft", "energy_above_hull_meV_per_atom": 8, "magnetic_order": "ferromagnetic"}, "notes_on_the_results": {"notes": ["No hyperfine field is given, since in our tests at Eu and Gd its contact part was 3 to 8 times the whole measured field.", "The remaining notes are on the crystal's structure and ground state.", "The crystal lies 8 meV per atom above another structure of this formula, one built by analogy with a form of La₂RhAu, in space group P2_1/m."]}, "run_times": {"this_property": ["r²SCAN single point with electric field gradients, 2 runs (4 atoms, spin-polarised): 2.0 min (4,680 k-points) and 4.2 min (11,172 k-points) on 16 vCPUs (AMD EPYC)."]}}